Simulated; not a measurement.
{"formula": "BaLaAuTe3", "space_group": "P2_1/m", "property": "orbital make-up of the electronic states", "method": {"name": "r²SCAN+rVV10, with Löwdin's projections of the states", "program": "our DFT code", "known_error": "In our tests on 61 crystals, our DFT code and VASP agreed within 0.05 eV on a centre and 1 point on a share nine times in ten, but another choice of orbitals often changes a share by 10 to 60% of itself, and typically moves a centre by 0.1 eV, or by 0.3 for an early metal's d and 0.7 for a metal's p."}, "notes": ["Our DFT code projects the states on free atoms' orbitals, made orthogonal by Löwdin's method, and our own script averages over energy, so counts and shares are approximate.", "A shell's centre is the mean energy of the middle 80% of its filled states, over all its element's atoms, and its marks are the means around their 10% and 90% points. Its count includes its share of the bonds, so a formally empty shell has one too.", "Energies are from the valence-band top, and states are counted down to −12 eV, or −17 for Ba 5p, La 5d, Te 5s and Te 5p. A shell may have gaps between its marks, so its centre is a mean and needn't be a level. Weight in a distant band can pull a mark far out, and the centre too.", "The shares of the highest filled and the lowest empty state are means over any states that are degenerate with them. Those within 0.3 eV can differ, since a flatter band nearby can outweigh that state.", "The rest of the states lies in shells that aren't named, such as most elements' outer s, or in no orbital, as between the atoms. Most metals' empty p shells aren't projected on, so their neighbours' counts and shares take in part of that weight.", "The empty d shell of Ba is projected on for the shares, and not for the counts.", "The d shells of Ba and La are wide enough to take in part of the neighbours' states, so their weight in the filled states can be too high.", "The f shell of La is empty in the free atom, so its count is mixed in from other states, and its weight in the filled states depends much on the projection.", "These states are calculated without spin–orbit coupling, which would split Au 5d, Ba 5p and Te 5p.", "The remaining notes are on the crystal's structure and ground state.", "Without spin–orbit coupling, a narrow gap in r²SCAN+rVV10 of a compound of Sb, Te, Hg or Tl can be too wide as well as too narrow."], "caution": "The crystal's structure or ground state is in some doubt; see the notes after the results.", "values": {"filled_shells": {"Ba 5p": {"electrons_per_atom": 6.0, "centre_eV": -13.55, "lower_mark_eV": -13.7, "upper_mark_eV": -13.0}, "La 5d": {"electrons_per_atom": 1.9, "centre_eV": null, "lower_mark_eV": null, "upper_mark_eV": -1.3}, "La 4f": {"electrons_per_atom": 0.2, "centre_eV": -1.46, "lower_mark_eV": -4.1, "upper_mark_eV": -0.6}, "Au 5d": {"electrons_per_atom": 9.8, "centre_eV": -3.89, "lower_mark_eV": -4.8, "upper_mark_eV": -1.8}, "Te 5s": {"electrons_per_atom": 1.8, "centre_eV": -10.76, "lower_mark_eV": -11.3, "upper_mark_eV": -9.2}, "Te 5p": {"electrons_per_atom": 4.8, "centre_eV": -2.27, "lower_mark_eV": -4.4, "upper_mark_eV": -0.9}}, "shares_within_0.3_eV_of_the_valence_band_top_percent": {"Te 5p": 63, "Au 5d": 23, "Ba 5d": 5, "La 5d": 4, "La 4f": 2, "the rest": 2}, "shares_within_0.3_eV_of_the_conduction_band_bottom_percent": {"La 5d": 56, "Ba 5d": 27, "Te 5p": 7, "La 4f": 2, "Au 5d": 1, "the rest": 6}, "shares_of_the_highest_filled_state_percent": {"Te 5p": 67, "Au 5d": 22, "Ba 5d": 5, "La 5d": 3, "La 4f": 3, "the rest": 1}, "shares_of_the_lowest_empty_state_percent": {"La 5d": 56, "Ba 5d": 32, "Te 5p": 5, "Au 5d": 1, "the rest": 6}}, "structure": {"cell": {"a": 9.406, "b": 4.562, "c": 10.108, "beta": 103.81}, "sites": [["Ba", "2e", 0.1906, 0.25, 0.2484], ["La", "2e", 0.6793, 0.25, 0.1658], ["Au", "2e", 0.0938, 0.25, 0.5907], ["Te", "2e", 0.0919, 0.25, 0.8678], ["Te", "2e", 0.5628, 0.25, 0.8342], ["Te", "2e", 0.7664, 0.25, 0.4853]], "relaxed_in": "r²SCAN+rVV10", "starting_structure": "a calculated one from the Alexandria database"}, "ground_state": {"method": "r²SCAN+rVV10", "program": "our DFT code", "energy_above_hull_meV_per_atom": 41, "magnetic_order": "none"}, "notes_on_the_results": {"notes": ["Part of La 5d lies far down, among the s bands, which pull its lower mark down to −9.3 eV, and can pull its centre too, which comes out at −2.94 eV, so neither is given as a value.", "The highest energy at which Ba 5p holds most of the states is −13.37 eV, and the next band begins 1.75 eV above that.", "The remaining notes are on the crystal's structure and ground state.", "The crystal lies 41 meV per atom above another structure of this formula, one from OQMD in space group Pnma."]}, "run_times": {"this_property": ["Our DFT code, r²SCAN+rVV10 single point with density of states, 2 runs (12 atoms, 84 k-points, 432-point k-mesh for the density of states): 54 to 67 s each on 16 vCPUs (AMD EPYC).", "Of these, the runs added for the analysis of the shells (methods run: r²SCAN+rVV10) used 18 vCPU-minutes.", "Of these, the runs added for the analysis of the band edges (methods run: r²SCAN+rVV10) used 14 vCPU-minutes.", "A calculation may also rest on runs that weren't added for it."]}}